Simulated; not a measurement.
{"formula": "Zr2CoCuZn", "space_group": "P2_1/m", "property": "magnetocrystalline anisotropy and orbital moments", "method": {"name": "r²SCAN with spin–orbit coupling, in the projected form, by second variation, summed by tetrahedra", "program": "dft", "known_error": "On 20 ferromagnetic metals in our tests, given their measured structures and orders, it had the measured easy direction for 16 and the anisotropy constant within a factor of two for 10, but another order can reverse its sign. r²SCAN has no unique form for spins that can tilt. On 60 random magnets with small cells, in the DFT code but with smearing, older PAW data and coarser k-meshes, the spin–orbit part in its multicollinear form, which we trust less, differed from the projected form's by a median of 21%, and had the other sign for 6. In the projected form, second variation came within 10% of self-consistent runs for 56 of the 58 of those that had both."}, "notes": ["The anisotropy is for 0 K, and includes the dipolar energy. We haven't tested the orbital moments against measurements.", "An element's sites are numbered as they come in the structure.", "The remaining notes are on the crystal's structure and ground state.", "r²SCAN puts the magnetic metals Cr, Fe and Co too low in energy beside many of their compounds, so one that has been made can seem unstable, most of all where that element is among its competing phases.", "r²SCAN can give a metal moments that are too large, or that the real one lacks, and can choose the wrong order."], "values": {"anisotropy_constant_MJ_per_m3": 0.047, "anisotropy_energy_meV_per_magnetic_atom": 0.024, "easy_axis": "b", "hard_axis": "[1 0 −0.56]", "direction_is_clear_of_the_k_point_error": false, "orbital_moments_μB": {"spins along b": {"Zr1": -0.001, "Zr2": -0.003, "Co": 0.045}, "spins along [0.96 0 1]": {"Zr1": -0.006, "Zr2": -0.01, "Co": 0.045}}}, "structure": {"cell": {"a": 5.951, "b": 4.097, "c": 7.05, "beta": 109.1}, "sites": [["Zr", "2e", 0.0242, 0.25, 0.2083], ["Zr", "2e", 0.6321, 0.25, 0.4033], ["Co", "2e", 0.1068, 0.25, 0.6062], ["Cu", "2e", 0.6735, 0.25, 0.814], ["Zn", "2e", 0.3492, 0.25, 0.9635]], "relaxed_in": "r²SCAN", "starting_structure": "a calculated one from the Alexandria database"}, "ground_state": {"method": "r²SCAN", "program": "dft", "energy_above_hull_meV_per_atom": 92, "magnetic_order": "antiferromagnetic"}, "notes_on_the_results": {"notes": ["In the calculated order, spins are opposed in all of the Co–Co pairs at 2.61 Å. The real crystal's pattern can be another.", "Spin–orbit coupling is added to the collinear state by second variation. In r²SCAN the spin moments within atomic spheres are Zr1 ±0.06, Zr2 ±0.10, Co ±0.97 μB.", "The easiest direction comes out as b. Spins along [0.96 0 1] cost 0.0240 meV per magnetic atom more, and along [1 0 −0.56], the hardest, 0.0645. The barrier between the first two is K = 0.047 MJ/m³, to within about 0.028 from the k-points and how they are summed. K is too near its error, so which direction is easier isn't settled.", "In meV per magnetic atom, the energy along [0.96 0 1] less that along b is made of +0.0366 from spin–orbit coupling in second variation with smearing, −0.0095 from removing the smearing and −0.0031 from the dipolar fields between the atoms (without a sample's shape). Half the change in each element's spin–orbit energy is Zr +0.0293, Co +0.0156, Cu −0.0061, Zn −0.0015. That splits what two elements cause together equally between them, and would add up to the first part if second order were exact.", "Orbital moments are means over a site's atoms, projected on orthogonalised (Löwdin) atomic orbitals, in second variation, and positive where parallel to the atom's spin.", "The dipolar part is summed over the spin density of the run without spin–orbit coupling. It leaves out each atom's field on itself, taking an atom to be all the points that lie nearest to it. With touching spheres as the atoms, it would be −0.0029 meV per magnetic atom, in place of −0.0031.", "In its projected form, r²SCAN sees the spin density only along the direction that is being tested, so a tilt of the spins away from that direction has no exchange field.", "The finest k-mesh has 6,750 points. The directions' energies are summed on it by tetrahedra, which have no smearing but converge more slowly with the k-mesh. The density, the spin and orbital moments and the elements' shares have a Gaussian smearing of 0.1 eV. The PAW data and the cutoff, of 561 eV, are the defaults of the DFT code."]}, "run_times": {"this_property": ["r²SCAN single point (10 atoms, 250 k-points, spin-polarised): 75 s on 8 vCPUs (Intel Xeon).", "NumPy and SciPy, dipolar sum over the spin density: 6 s on 8 vCPUs (Intel Xeon).", "r²SCAN single point with force-theorem magnetic anisotropy, continued from the converged state, 2 runs (10 atoms, 250 k-points, spin-polarised): 7.9 min (2,000-point k-mesh for the non-self-consistent bands) and 36 min (6,750-point k-mesh for the non-self-consistent bands) on 8 vCPUs (Intel Xeon).", "Together these used 6.0 vCPU-hours."]}}